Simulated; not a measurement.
{"formula": "CeNiIn", "space_group": "P-62m", "property": "orbital make-up of the electronic states", "method": {"name": "r²SCAN, with Löwdin's projections of the states", "program": "our DFT code", "known_error": "In our tests on 61 crystals, our DFT code and VASP agreed within 0.05 eV on a centre and 1 point on a share nine times in ten, but another choice of orbitals often changes a share by 10 to 60% of itself, and typically moves a centre by 0.1 eV, or by 0.3 for an early metal's d and 0.7 for a metal's p."}, "notes": ["Our DFT code projects the states on free atoms' orbitals, made orthogonal by Löwdin's method, and our own script averages over energy, so counts and shares are approximate.", "A shell's centre is the mean energy of the middle 80% of its filled states, over all its element's atoms, and its marks are the means around their 10% and 90% points. Its count includes its share of the bonds, so a formally empty shell has one too.", "Energies are from the Fermi level, and states are counted down to −12 eV, or −17 for Ce 5d, In 5s and In 5p. A shell may have gaps between its marks, so its centre is a mean and needn't be a level. Weight in a distant band can pull a mark far out, and the centre too.", "Densities of states are of both spins, and are converged to about 5%, except beside narrow peaks and in dips. Those at the Fermi level are averaged over about 0.1 eV, so beside a steep edge they take in its tail.", "The rest of the states lies in shells that aren't named, such as most elements' outer s, or in no orbital, as between the atoms. Most metals' empty p shells aren't projected on, so their neighbours' counts and shares take in part of that weight.", "The d shell of Ce is wide enough to take in part of the neighbours' states, so its weight in the filled states and at the Fermi level can be too high.", "These states are calculated without spin–orbit coupling, which would split Ce 4f and In 5p.", "The remaining notes are on the crystal's structure and ground state.", "r²SCAN leaves the 4f electron of trivalent Ce at the Fermi level, which can make an insulator a metal. A partly filled 4f shell has several states in r²SCAN, and a calculation can end in one that is up to 0.1 eV per atom above the lowest."], "caution": "The crystal's structure or ground state is in some doubt; see the notes after the results.", "values": {"filled_shells": {"Ce 5d": {"electrons_per_atom": 2.4, "centre_eV": -2.13, "lower_mark_eV": -5.1, "upper_mark_eV": -0.4}, "Ce 4f": {"electrons_per_atom": 1.1, "centre_eV": -0.4, "lower_mark_eV": -1.8, "upper_mark_eV": 0.0}, "Ni 3d": {"electrons_per_atom": 8.9, "centre_eV": -1.77, "lower_mark_eV": -2.4, "upper_mark_eV": -1.1}, "In 5s": {"electrons_per_atom": 1.1, "centre_eV": -5.68, "lower_mark_eV": -7.7, "upper_mark_eV": -2.5}, "In 5p": {"electrons_per_atom": 2.1, "centre_eV": -2.21, "lower_mark_eV": -5.2, "upper_mark_eV": -0.4}}, "states_at_the_fermi_level_per_eV_per_atom": 1.41, "mean_states_per_eV_per_atom_in_ranges_from_the_fermi_level": {"−1.5 to 0 eV": 1.07, "−0.3 to 0 eV": 1.34, "0 to 0.3 eV": 0.83, "0 to 1.5 eV": 2.7}, "shares_at_the_fermi_level_percent": {"Ce 4f": 66, "Ce 5d": 12, "In 5p": 10, "Ni 3d": 7, "In 5s": 1, "the rest": 3}, "states_at_the_fermi_level_per_eV_per_atom_of_its_element": {"Ce 5d": 0.52, "Ce 4f": 2.79, "Ni 3d": 0.31, "In 5s": 0.027, "In 5p": 0.43}}, "structure": {"cell": {"a": 7.491, "c": 3.922}, "sites": [["Ce", "3f", 0.4171, 0, 0], ["Ni", "1a", 0, 0, 0], ["Ni", "2d", "1/3", "2/3", 0.5], ["In", "3g", 0.7548, 0, 0.5]], "relaxed_in": "r²SCAN", "starting_structure": "a calculated one from the Materials Project"}, "ground_state": {"method": "r²SCAN", "program": "our DFT code", "energy_above_hull_meV_per_atom": 0, "magnetic_order": "antiferromagnetic", "kind_of_order_is_decided_in_this_method": false}, "notes_on_the_results": {"notes": ["Within 1.5 eV of the Fermi level the density of states, per eV and atom and averaged over about 0.1 eV, is highest (5.53) at +1.30 eV. Within 1.5 eV of the Fermi level it is lowest (0.57) at +0.30 eV.", "The remaining notes are on the crystal's structure and ground state.", "The magnetic order is undecided, since the lowest states are too close to rank with confidence. Only some starts reach its moments, and DFT often gives such a metal moments that the real one lacks, so this one's may not be real.", "In its magnetic order, a distortion shifts atoms by up to 0.03 Å, which is averaged out in the structure that is given."]}, "run_times": {"this_property": ["Our DFT code, r²SCAN single point with density of states, with its SCF unconverged (18 atoms, 135 k-points, 765-point k-mesh for the density of states, spin-polarised): 4.3 min on 16 vCPUs (AMD EPYC).", "Our DFT code, r²SCAN single point with density of states (18 atoms, 135 k-points, 765-point k-mesh for the density of states, spin-polarised): 20 min on 16 vCPUs (AMD EPYC).", "Together these used 6.6 vCPU-hours."]}}